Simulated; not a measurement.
{"formula": "Sr2NiPt3Ga4", "space_group": "P-4m2", "property": "electric field gradients and quadrupole couplings", "method": {"name": "r²SCAN", "program": "our DFT code", "known_error": "These runs use's own PAW data, which differ from the ground state's."}, "notes": ["The gradients are for atoms at rest. Vzz is the tensor's principal value of largest size. A coupling is the size of eQVzz/h, for the isotope's tabulated quadrupole moment Q (Stone, IAEA, INDC(NDS)-0833, 2021). A site's number counts its element's sites in the structure's order.", "Spin–orbit coupling is left out, which can move the gradients at and beside Pt. In our tests it moved some heavy elements' by next to nothing, and Bi's in Bi₂Se₃ by over half."], "caution": "Some of these results are doubtful; see the notes after them.", "structure": {"cell": {"a": 4.344, "c": 10.233}, "sites": [["Sr", "2g", 0, 0.5, 0.2444], ["Ni", "1a", 0, 0, 0], ["Pt", "1b", 0.5, 0.5, 0], ["Pt", "2g", 0, 0.5, 0.6323], ["Ga", "1c", 0.5, 0.5, 0.5], ["Ga", "1d", 0, 0, 0.5], ["Ga", "2g", 0, 0.5, 0.8821]], "relaxed_in": "r²SCAN", "starting_structure": "a calculated one from the Alexandria database"}, "values": {"sites": {"Sr": {"Vzz_1e21_V_per_m2": 2.04, "asymmetry": 0.44, "isotope": "87Sr", "quadrupole_coupling_size_MHz": 15.0, "highest_NQR_line_MHz": 2.47}, "Ni": {"Vzz_1e21_V_per_m2": 1.93, "asymmetry": 0.0, "isotope": "61Ni", "quadrupole_coupling_size_MHz": 7.54, "highest_NQR_line_MHz": 3.77}, "Pt1": {"Vzz_1e21_V_per_m2": 19.3, "asymmetry": 0.0, "Vzz_axis": "along c"}, "Pt2": {"Vzz_1e21_V_per_m2": -8.9, "asymmetry": 0.1, "Vzz_axis": "along c (towards a neighbouring Ga)"}, "Ga1": {"Vzz_1e21_V_per_m2": -2.02, "asymmetry": 0.0, "isotope": "69Ga", "quadrupole_coupling_size_MHz": 8.34, "highest_NQR_line_MHz": 4.17}, "Ga2": {"Vzz_1e21_V_per_m2": -1.47, "asymmetry": 0.0, "isotope": "69Ga", "quadrupole_coupling_size_MHz": 6.09, "highest_NQR_line_MHz": 3.05}, "Ga3": {"Vzz_1e21_V_per_m2": 3.25, "asymmetry": 0.67, "isotope": "69Ga", "quadrupole_coupling_size_MHz": 13.4, "highest_NQR_line_MHz": 7.2}}}, "ground_state": {"method": "r²SCAN", "program": "our DFT code", "energy_above_hull_meV_per_atom": 12, "magnetic_order": "none"}, "notes_on_the_results": {"notes": ["By Löwdin's projections in our DFT code, Pt1's d orbitals hold 9.03 electrons, and dxy + dx²−y² − (dxz + dyz)/2 − dz² is −0.12, with z along the axis of Vzz; Pt2's d orbitals hold 9.04 electrons, and dxy + dx²−y² − (dxz + dyz)/2 − dz² is +0.01, with z along the axis of Vzz. These counts move charge from anions to cations, so they compare only between sites with like neighbours, and to about 0.03 electron. A positive imbalance makes Vzz more positive, but uneven p orbitals, which aren't counted, often outweigh it.", "The gradient at Pt1 and Pt2 is what is left of large parts that cancel.", "The gradient at Ni is less sure than the known error says. In our repeats of gradients over 0.3 × 10²¹ V/m² that passed our other checks, our DFT code's and VASP's sizes differed by over a quarter at 17 of 48 sites of Ni, against 4% of the sites of most other elements.", "At Sr, Ni, Ga1, Ga2 and Ga3, a coarser mesh of k-points may change the gradient by up to a quarter, or by 0.04 × 10²¹ V/m² where it is small.", "We haven't compared a gradient at Pt1 and Pt2 with measurement, so the known error doesn't cover it."]}, "run_times": {"this_property": ["Our DFT code, r²SCAN single point with electric field gradients (10 atoms, 2,048 k-points): 3.5 min on 4 vCPUs (Intel Xeon).", "Our DFT code, r²SCAN single point with electric field gradients on a coarser k-mesh as a check (10 atoms, 968 k-points): 2.5 min on 4 vCPUs (Intel Xeon).", "Our DFT code, r²SCAN single point (10 atoms, 486 k-points): 46 s on 4 vCPUs (AMD EPYC).", "Together these used 27 vCPU-minutes."]}}